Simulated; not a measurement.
{"formula": "BaSrZnGa", "space_group": "F-43m", "property": "orbital make-up of the electronic states", "method": {"name": "r²SCAN, with Löwdin's projections of the states", "program": "our DFT code", "known_error": "In our tests on 61 crystals, our DFT code and VASP agreed within 0.05 eV on a centre and 1 point on a share nine times in ten, but another choice of orbitals often changes a share by 10 to 60% of itself, and typically moves a centre by 0.1 eV, or by 0.3 for an early metal's d and 0.7 for a metal's p."}, "notes": ["Our DFT code projects the states on free atoms' orbitals, made orthogonal by Löwdin's method, and our own script averages over energy, so counts and shares are approximate.", "A shell's centre is the mean energy of the middle 80% of its filled states, over all its element's atoms, and its marks are the means around their 10% and 90% points. Its count includes its share of the bonds, so a formally empty shell has one too.", "In our tests against measurement (in arXiv:1505.05245 and arXiv:2007.11150), r²SCAN put the d states of Zn and Cd 1.6 to 3.2 eV too high.", "Energies are from the Fermi level, and states are counted down to −17 eV. A shell may have gaps between its marks, so its centre is a mean and needn't be a level. Weight in a distant band can pull a mark far out, and the centre too.", "Densities of states are of both spins, and are converged to about 5%, except beside narrow peaks and in dips. Those at the Fermi level are averaged over about 0.1 eV, so beside a steep edge they take in its tail.", "The rest of the states lies in shells that aren't named, such as most elements' outer s, or in no orbital, as between the atoms. Most metals' empty p shells aren't projected on, so their neighbours' counts and shares take in part of that weight.", "The empty d shells of Ba and Sr are projected on for the shares, and not for the counts.", "The d shells of Ba and Sr are wide enough to take in part of the neighbours' states, so their weight at the Fermi level can be too high.", "These states are calculated without spin–orbit coupling, which would split Ba 5p."], "values": {"filled_shells": {"Ba 5p": {"electrons_per_atom": 6.0, "centre_eV": -13.67, "lower_mark_eV": -13.7, "upper_mark_eV": -13.6}, "Zn 3d": {"electrons_per_atom": 10.0, "centre_eV": -7.22, "lower_mark_eV": -7.3, "upper_mark_eV": -7.2}, "Ga 4s": {"electrons_per_atom": 1.7, "centre_eV": -5.52, "lower_mark_eV": -6.1, "upper_mark_eV": -4.2}, "Ga 4p": {"electrons_per_atom": 3.2, "centre_eV": -0.81, "lower_mark_eV": -3.0, "upper_mark_eV": -0.1}}, "states_at_the_fermi_level_per_eV_per_atom": 0.89, "mean_states_per_eV_per_atom_in_ranges_from_the_fermi_level": {"−1.5 to 0 eV": 0.76, "−0.3 to 0 eV": 0.8, "0 to 0.3 eV": 0.67, "0 to 1.5 eV": 0.56}, "shares_at_the_fermi_level_percent": {"Ga 4p": 51, "Ba 5d": 20, "Sr 4d": 15, "Ga 4s": 1, "the rest": 13}, "states_at_the_fermi_level_per_eV_per_atom_of_its_element": {"Ba 5d": 0.72, "Sr 4d": 0.53, "Zn 3d": 0.008, "Ga 4s": 0.034, "Ga 4p": 1.8}}, "structure": {"cell": {"a": 7.968}, "sites": [["Ba", "4a", 0, 0, 0], ["Sr", "4b", 0.5, 0.5, 0.5], ["Zn", "4c", 0.25, 0.25, 0.25], ["Ga", "4d", 0.75, 0.75, 0.75]], "relaxed_in": "r²SCAN", "starting_structure": "a calculated one from the Alexandria database"}, "ground_state": {"method": "r²SCAN", "program": "our DFT code", "energy_above_hull_meV_per_atom": 78, "magnetic_order": "none"}, "notes_on_the_results": {"notes": ["Within 1.5 eV of the Fermi level the density of states, per eV and atom and averaged over about 0.1 eV, is highest (1.03) at −0.55 eV. It stays above half of that from −1.18 to +0.23 eV. Within 1.5 eV of the Fermi level it is lowest (0.17) at +0.45 eV."]}, "run_times": {"this_property": ["Our DFT code, r²SCAN single point with density of states, 2 runs (4 atoms, 8×8×8 k-mesh, 14×14×14 k-mesh for the density of states): 30 to 32 s each on 4 vCPUs (Intel Xeon).", "Of these, the runs added for the analysis of the shells (methods run: r²SCAN) used 2.0 vCPU-minutes.", "Of these, the runs added for the analysis of the Fermi level (methods run: r²SCAN) used 2.1 vCPU-minutes.", "A calculation may also rest on runs that weren't added for it."]}}